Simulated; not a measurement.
{"stack_from_the_bottom_up": "Ru(10-10) | about 3 O atoms per nm² | Ru(10-10)", "subject": "The electrical resistance and the adhesion of a join that holds foreign atoms, such as an etch, a precursor or the air leaves, as at the floor of a via in a chip's wiring.", "series": ["Conductors on both sides of about 3 O atoms per nm² (what changes is the conductor)", "O between two crystals of Ru(10-10) (what changes is its amount)"], "method": {"structure": "Plane-wave PAW r²SCAN in our DFT code, at 0 K, with a smooth cutoff centred on 540 eV and no spin–orbit coupling. The slab has 101 atoms and 58 Å², with vacuum beyond it and a dipole correction. Its crystals share one plane lattice, at which each bulk was relaxed along the normal. Each lead's outer planes keep that bulk's spacing, and the upper ones move as one block. The rest was relaxed with 16 k-points in the plane and 0.2 eV of Gaussian smearing, without spin.", "search": "The learned potentials PET-MAD-XS and PET-MAD proposed forms, in 1,350 relaxations and short anneals. Those varied each crystal's translation and twin, the foreign atoms' places, and the number of each lead's atoms at its face (by whole formula units), which come from or go to its bulk. 4 of 4 independent searches ended within 0.01 J/m² of PET-MAD's lowest. r²SCAN relaxed 12 forms, and the lowest that kept both leads' crystals whole is given. The faces, their orientation and the repeat were chosen, and the foreign atoms were kept at the join and from forming a gas's molecules, so their loss wasn't tried.", "resistance": "Landauer transmission at zero bias between two semi-infinite perfect crystals, from plane-wave PAW DFT in our DFT code, in r²SCAN, PBEsol and LAK (the meta-GGA of Lebeda, Aschebrock and Kümmel), all on one structure. The junction's potential comes from a slab of 191 atoms, with about 15 Å or more of each crystal, k-points that span 38 Å or more, a Gaussian smearing of 0.1 eV and no search for lower electronic states. Each crystal's potential comes from a bulk run of its own. The plane waves fade out smoothly around 540 eV in r²SCAN, 510 eV in PBEsol and 570 eV in LAK. The conductance per area, G, is averaged over the electrons' energies at 300 K, with the atoms at rest, and is summed over 86 inequivalent k-points in r²SCAN, on a fixed mesh of 14×12. With G₁ and G₂ the perfect crystals' ballistic conductances, the specific resistance is 1/G − (1/G₁ + 1/G₂)/2, a formula that takes the arriving electrons' directions to be randomised. 1 fΩ m² is 10⁻¹⁵ Ω m².", "adhesion": "The work of separation is the least that was found for a cut at the join, with the foreign atoms free to take any place on either face, so a fast crack may need more. The leads' atoms only relax after each such move, though that can rebuild a face. None comes from or goes to the bulk on parting, so the faces keep any vacancies of the join. The potentials relaxed 808 partings, and r²SCAN their best 6. Those came from two independent searches, whose works differed by 0.03 J/m² (0.6%). They tried other places for the foreign atoms only in cuts that ran among them or within about a plane of the nearest, though then from any depth, and only relaxed the other cuts. Each half keeps the stack's plane lattice, and was shaken and relaxed by r²SCAN, with no other search for reconstructions. The energies are single points with 30 k-points and 0.15 eV of smearing, extrapolated to none, each with a search for lower electronic states, which tries other magnetic orders in r²SCAN only. PBEsol and RPBE use r²SCAN's structures, scaled evenly to their own mean volume of the two leads."}, "checks_and_errors": {"resistance": "This method missed its lab check. On sharp joins of 27 pairs of elemental metals, the main method differed from the resistances measured in cold, mostly sputtered multilayers by a factor of 1.8 on average, with 16 too high, and several off by over threefold. A magnet counted by a quarter of the sum of its two spins' resistances. Without the 4 pairs that mix most in those samples the mean factor was 1.6. Where two pairs' measurements differ by over 75%, it ordered them rightly 83% of the time. Through a layer of h-BN it was many orders of magnitude under the one measurement, whose transferred sheet may not have been in clean contact. We found no usable measurement for a conducting liner, a residue or a compound's join. As a second code, SIESTA with TBtrans repeated 88 of our smaller junctions in PBEsol, on the same structures and by the same formula. Of those, 53 had a liner or residue, and 81 were drawn at random. It gave no result on 2 more. It hadn't finished 2 more. Our DFT code's whole resistance differed from SIESTA's by a median 1.9%, and by at most 17%.", "adhesion": "Works of adhesion missed our lab check, on 12 similar pairs, nearly all with Cu. Clean cells at 0 K differed from the measurements, most of which were made hot, by 99% of their size on average (10 too high).", "our_tests_of_these_stacks": "In 12 stacks, longer leads with refined k-points moved the resistance by under 4%, but by 9% through graphene. In eight, denser k-points moved the work by under 1%. The structure is far less sure. Nearly tied forms have differed twofold in resistance. In ten such joins a repeat of 1.6 to 2 times the area, with nearly the same amount, changed the resistance by a median 11% and by up to 33%. It changed the work by a median 11% and by up to 43%, except that the weakest join's doubled. Those changes include any misses of the searches. In 12 drawn at random, a search of twice the effort from another seed ended over 0.01 J/m² lower twice and higher twice, by up to 0.09 J/m² (about 4% of a typical work). ", "limits": "A join with foreign atoms is in the lowest form that was found with the conductors' faces free to rearrange, and not as a process would leave it. Leads of one conductor are aligned or twinned, so their clean join has no ordinary grain boundary and little or no resistance, whereas two conductors' has its own. The repeat is too small for wide islands. Semilocal functionals can make an oxide or a halide conduct too well."}, "layers_in_r²SCAN": {"lower Ru": {"crystal": "hcp", "surface_cells": 5, "principal_strains_in_the_plane_percent": [0.0, 0.0], "strain_along_the_normal_percent": 0.0}, "O": {"atoms": {"O": 2}, "atoms_per_nm2": 3.5, "range_of_their_heights_A": 0.0}, "upper Ru": {"crystal": "hcp", "surface_cells": 5, "principal_strains_in_the_plane_percent": [0.0, 0.0], "strain_along_the_normal_percent": 0.0, "least_angle_between_its_closest_rows_and_those_of_the_crystal_below_deg": 0}, "the_conductor's_atoms_at_the_join_beyond_two_perfect_faces": -1}, "resistance": {"by_method": {"r²SCAN": {"specific_resistance_fOhm_m2": 0.358, "conductance_per_fOhm_m2": 0.9387, "perfect_crystal's_ballistic_conductance_per_fOhm_m2": 1.41, "percent_of_channels_reflected": 33.6, "change_in_the_resistance_on_every_other_k_point_percent": 1.3}, "PBEsol": {"specific_resistance_fOhm_m2": 0.355, "conductance_per_fOhm_m2": 0.9393, "perfect_crystal's_ballistic_conductance_per_fOhm_m2": 1.41, "percent_of_channels_reflected": 33.3, "change_in_the_resistance_on_every_other_k_point_percent": 1.5}, "LAK": {"specific_resistance_fOhm_m2": 0.365, "conductance_per_fOhm_m2": 0.9341, "perfect_crystal's_ballistic_conductance_per_fOhm_m2": 1.42, "percent_of_channels_reflected": 34.1, "change_in_the_resistance_on_every_other_k_point_percent": 1.6}}, "range_across_methods_as_percent_of_their_mean": 2.9, "what_it_adds_to_a_via_of_10_by_10_nm_in_r²SCAN_ohm": 3.58}, "adhesion": {"the weakest cut": {"work_of_separation_J_m2": {"r²SCAN": 4.9, "PBEsol": 5.29, "RPBE": 4.02}, "O_atoms_on_each_half": {"lower": 2, "upper": 0}, "outer_layers_of_each_relaxed_half_ending_at_its_face": {"lower": "5 Ru / 5 Ru / 5 Ru / 4 Ru / 2 O", "upper": "5 Ru / 5 Ru / 5 Ru / 5 Ru"}, "work_functions_of_the_parted_faces_in_r²SCAN_eV": {"lower half": 5.13, "upper half": 4.77}}}, "with_copper_for_comparison": {"Cu(111) | about 3 O atoms per nm² | Cu(111)": {"specific_resistance_fOhm_m2": {"r²SCAN": 0.345, "PBEsol": 0.337, "LAK": 0.352}, "work_of_separation_J_m2": {"r²SCAN": 2.54, "PBEsol": 2.65, "RPBE": 1.66}}}, "bonds_and_charges_in_r²SCAN": {"O": {"its_atoms": {"O": {"atoms": 2, "mean_bader_charge_e": -0.87, "mean_hirshfeld_moment_muB": 0.0}}, "their_neighbours": {"O-O": {"shortest_A": 2.23}, "O-Ru": {"shortest_A": 1.93, "within_2.53_A": {"for_each_atom": 3.0, "mean_A": 1.94}}}, "the_leads'_atoms_that_it_touches_beyond_that_range": {"Ru": {"atoms": 6, "mean_bader_charge_e": 0.25, "mean_hirshfeld_moment_muB": -0.01}}}, "the leads' deeper relaxed planes": {"lower Ru": {"Ru": {"atoms": 20, "mean_bader_charge_e": 0.01, "mean_hirshfeld_moment_muB": 0.0}}, "upper Ru": {"Ru": {"atoms": 20, "mean_bader_charge_e": 0.0, "mean_hirshfeld_moment_muB": 0.0}}}, "net_bader_charge_e_per_nm2": {"O": -3.0}}, "notes": ["From the bottom up, the repeat's layers of atoms around the O are 5 Ru / 5 Ru / 5 Ru / 4 Ru + 2 O / 5 Ru / 5 Ru / 5 Ru, with 0.8, 1.6, 0.8, 1.6, 0.8 and 1.5 Å between their mean heights. The plane there that the fewest bonds between the leads' atoms cross has 78% as many as in the lower crystal, counting a bond as fading from 2.72 to 3.04 Å.", "r²SCAN found moments of up to 0.6 μB in the stack, 1.2 μB in the lower half and 0.5 μB in the upper half, counting the slab's far faces.", "RPBE found moments of up to 0.4 μB in the lower half and 0.2 μB in the upper half, counting the slab's far faces."], "structure": {"about": "The relaxed slab. Its first 20 atoms and its next 20 are perfect crystal, which the lower and the upper lead continue.", "cell_A": [[6.8862, 0.0, 0.0], [3.1517, 8.369, 0.0], [0.0, 0.0, 36.0]], "atoms_A": [["Ru", 7.657, 7.532, 9.623], ["Ru", 7.143, 2.511, 9.623], ["Ru", 2.895, 5.858, 9.623], ["Ru", 2.381, 0.837, 9.623], ["Ru", 5.019, 4.185, 9.623], ["Ru", 7.4, 5.021, 8.842], ["Ru", 0.0, 0.0, 8.842], ["Ru", 2.638, 3.348, 8.842], ["Ru", 5.276, 6.695, 8.842], ["Ru", 4.762, 1.674, 8.842], ["Ru", 8.719, 6.695, 7.281], ["Ru", 1.319, 1.674, 7.281], ["Ru", 3.957, 5.021, 7.281], ["Ru", 3.443, 0.0, 7.281], ["Ru", 6.081, 3.348, 7.281], ["Ru", 1.576, 4.185, 6.5], ["Ru", 4.214, 7.532, 6.5], ["Ru", 3.7, 2.511, 6.5], ["Ru", 6.338, 5.858, 6.5], ["Ru", 5.824, 0.837, 6.5], ["Ru", 6.338, 5.859, 25.306], ["Ru", 3.7, 2.511, 25.306], ["Ru", 4.214, 7.532, 25.306], ["Ru", 1.576, 4.185, 25.306], ["Ru", 5.824, 0.837, 25.306], ["Ru", 6.081, 3.348, 26.086], ["Ru", 3.443, 0.0, 26.086], ["Ru", 3.957, 5.022, 26.086], ["Ru", 1.319, 1.674, 26.086], ["Ru", 8.719, 6.695, 26.086], ["Ru", 7.4, 5.022, 27.648], ["Ru", 4.762, 1.674, 27.648], ["Ru", 5.276, 6.695, 27.648], ["Ru", 2.638, 3.348, 27.648], ["Ru", 0.0, 0.0, 27.648], ["Ru", 7.143, 2.511, 28.428], ["Ru", 7.657, 7.532, 28.428], ["Ru", 5.019, 4.185, 28.428], ["Ru", 2.381, 0.837, 28.428], ["Ru", 2.895, 5.859, 28.428], ["Ru", 1.283, 1.672, 16.678], ["Ru", 3.478, 0.002, 16.678], ["Ru", 6.129, 3.312, 16.692], ["Ru", 8.671, 6.731, 16.692], ["Ru", 4.186, 7.593, 15.858], ["Ru", 3.728, 2.45, 15.858], ["Ru", 6.39, 5.831, 15.849], ["Ru", 5.824, 0.837, 15.885], ["Ru", 8.409, 4.212, 15.849], ["Ru", 2.381, 0.837, 14.321], ["Ru", 5.034, 4.164, 14.262], ["Ru", 7.658, 7.526, 14.326], ["Ru", 7.141, 2.517, 14.326], ["Ru", 2.88, 5.879, 14.262], ["Ru", 5.269, 6.688, 13.53], ["Ru", 4.762, 1.674, 13.542], ["Ru", 7.4, 5.022, 13.544], ["Ru", 0.0, 0.0, 13.542], ["Ru", 2.645, 3.355, 13.53], ["Ru", 3.443, 0.007, 11.969], ["Ru", 6.074, 3.353, 11.994], ["Ru", 8.725, 6.69, 11.994], ["Ru", 1.319, 1.667, 11.969], ["Ru", 3.957, 5.021, 11.964], ["Ru", 6.341, 5.867, 11.182], ["Ru", 5.824, 0.837, 11.18], ["Ru", 1.573, 4.176, 11.182], ["Ru", 4.216, 7.534, 11.189], ["Ru", 3.698, 2.509, 11.189], ["Ru", 6.873, 0.001, 18.267], ["Ru", 7.4, 5.022, 18.27], ["Ru", 4.775, 1.673, 18.267], ["Ru", 5.283, 6.705, 18.334], ["Ru", 2.63, 3.338, 18.334], ["Ru", 2.867, 5.885, 19.108], ["Ru", 7.149, 2.511, 19.058], ["Ru", 7.65, 7.533, 19.058], ["Ru", 5.046, 4.158, 19.108], ["Ru", 2.381, 0.837, 19.048], ["Ru", 4.222, 7.541, 20.609], ["Ru", 1.573, 4.18, 20.61], ["Ru", 5.824, 0.837, 20.607], ["Ru", 6.34, 5.863, 20.61], ["Ru", 3.692, 2.503, 20.609], ["Ru", 3.957, 5.022, 21.392], ["Ru", 1.316, 1.669, 21.398], ["Ru", 8.732, 6.688, 21.38], ["Ru", 6.068, 3.355, 21.38], ["Ru", 3.446, 0.005, 21.398], ["Ru", 5.276, 6.696, 22.959], ["Ru", 2.637, 3.347, 22.959], ["Ru", -0.005, 0.002, 22.961], ["Ru", 7.4, 5.022, 22.964], ["Ru", 4.767, 1.672, 22.961], ["Ru", 5.02, 4.184, 23.746], ["Ru", 2.381, 0.837, 23.741], ["Ru", 2.894, 5.86, 23.746], ["Ru", 7.145, 2.51, 23.744], ["Ru", 7.654, 7.533, 23.744], ["O", 4.64, 5.905, 16.686], ["O", 3.274, 4.138, 16.686]]}, "run_times": ["r²SCAN relaxation of a bulk crystal, in our DFT code (2 atoms): 17 s on 16 vCPUs (Intel Xeon).", "r²SCAN relaxation of the bulk crystals on their common plane lattice, in our DFT code (2 atoms): 10 s on 16 vCPUs (AMD EPYC).", "search for the stack's forms with the learned potentials PET-MAD-XS and PET-MAD, 4 runs (101 atoms): 1,486 to 3,173 s each on 16 vCPUs (AMD EPYC, Intel Xeon).", "r²SCAN relaxation of the stack, in our DFT code, 12 runs (100 to 102 atoms): 397 to 2,139 s each on 16 vCPUs (AMD EPYC, Intel Xeon, Intel Xeon 6975P-C).", "r²SCAN single point of a strained bulk crystal, in our DFT code (2 atoms): 23 s on 16 vCPUs (Intel Xeon Platinum 8488C).", "r²SCAN single point, in our DFT code, in which at least one calculation stopped for want of memory: 640 s on 16 vCPUs (Intel Xeon).", "r²SCAN single point, in our DFT code (101 atoms): 229 s on one H100.", "search for the weakest cut with the learned potentials PET-MAD-XS and PET-MAD, 2 runs (101 atoms): 155 to 157 s each on 16 vCPUs (AMD EPYC).", "r²SCAN relaxation of one of the parted halves, in our DFT code, 14 runs (49 to 52 atoms): 103 to 611 s each on 16 vCPUs (AMD EPYC, Intel Xeon).", "r²SCAN single point, in our DFT code, 4 runs (50 to 51 atoms): 2,140 to 5,261 s each on 16 vCPUs (AMD EPYC, Intel Xeon).", "PBEsol relaxation of a bulk crystal, in our DFT code (2 atoms): 8 s on 16 vCPUs (AMD EPYC).", "PBEsol single point, in our DFT code, 2 runs (50 to 51 atoms): 291 to 718 s each on 16 vCPUs (AMD EPYC, Intel Xeon).", "RPBE relaxation of a bulk crystal, in our DFT code (2 atoms): 12 s on 16 vCPUs (AMD EPYC).", "RPBE single point, in our DFT code, 2 runs (50 to 51 atoms): 945 to 1,224 s each on 16 vCPUs (AMD EPYC 9755, Intel Xeon).", "PBEsol single point, in our DFT code (101 atoms): 30 s on one H100.", "RPBE single point, in our DFT code (101 atoms): 49 s on one H100.", "r²SCAN transmission in our DFT code (191 atoms): 115 s on one H100.", "PBEsol transmission in our DFT code (191 atoms): 108 s on one H100.", "LAK transmission in our DFT code (191 atoms): 112 s on one H100."]}